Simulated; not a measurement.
{"film": "amorphous La₂Hf₂O₇", "guest": "Na", "charge": "+1", "method": "Plane-wave PAW DFT in our DFT code, at Γ, in fixed periodic cells with one added atom of the guest. Many starts were proposed by a learned potential, and r²SCAN found every structure here, with a cutoff of 330 eV, coarse grids and a held total spin. Energies are single points at those structures, with a free spin and the program's search for lower electronic states, in r²SCAN, r²SCAN+rVV10 and PBEsol at 570 eV, and in HSE06 and DD-PBE0 at 510 eV. (The cutoffs are smooth, and the program's warnings quote their upper ends, 10% higher.) Another method may prefer another site, spin or path than r²SCAN's. DD-PBE0 is PBE0 with 1/ε∞ of exact exchange, here 0.24. A full shell with a wide gap was tested for a magnetic state only in r²SCAN. There is no spin–orbit coupling, and no thermal or zero-point term. A cell's highest filled and lowest empty Kohn–Sham levels are given where they lie at the guest, shifted for its images, which can put them outside the gap.", "cells": "The film is modelled by 6 periodic cells, with no surface, which were chosen from 8 for a low energy and a wide gap. First the learned potential PET-MAD-S 1.6 quenched them from the melt at a median rate of about 80 K/ps, with springs to keep hot anions from pairing. r²SCAN, in an earlier build of our DFT code, then aged each by keeping whichever of over 100 local disturbances lowered it, and r²SCAN+rVV10 relaxed it to zero stress. This record uses 2 of them.", "check_against_measurements": "This film and charge haven't been checked. In the method's main check, which it missed, singly charged ions' barriers in SiO₂ and As₂Se₃ were about a quarter too low. Six looser comparisons were from 56% too low to 31% too high, and four disputed or doubtful measurements were missed by factors of 2 to 9.", "known_errors": "Cells' barriers scatter by a median 21% of their mean. A missed chain leaves a barrier too high, and a missed site too low. Searched twice as hard from another seed, 11 barriers under 2.8 eV moved by a mean of 7% (37% at worst). Higher ones are usually too high: 11 moved by a mean of 12% (39% at worst), mostly downwards. The RPA, at r²SCAN's structures, differed from 113 full shells' barriers by a mean of 4%, and VASP's r²SCAN from 14 barriers by 1%. In cells four times as large, 9 barriers at charge +1 moved by a mean of 1.4%, and 3 other saddles weren't found again. Real films have rarer and deeper traps, and other defects, than a few small cells do.", "film_alone": {"atoms_in_a_cell": {"Hf": 20, "La": 20, "O": 70}, "density_g_per_cm3": 7.73, "r²SCAN_permittivity_at_Γ_as_a_median_of_three_cells": {"static": 21.91, "optical": 4.13}, "gap_at_Γ_eV": {"r²SCAN": 4.1, "r²SCAN+rVV10": 4.03, "PBEsol": 3.6, "HSE06": 5.19, "DD-PBE0": 5.84}}, "definitions": "A cell's barrier is the highest top on the lowest chain of hops found that takes the guest from its lowest site to a site at least 10 Å away, and counts from the lowest site. The search, in r²SCAN, pulled the guest from the low sites in many directions, ran elastic bands between some of them, converged the saddles that mattered, and relaxed to both sides of each. The other methods were run only at the first site and r²SCAN's one or two highest tops, so they can miss their own highest. It's that atom's own barrier, with no field and no other defect. The charge is the whole cell's, and the barrier has no correction for its images. The film's strain energy is that of its atoms as they stand, with the guest taken away, over the untouched film. Its lasting change compares the last site with the first, each emptied and relaxed. Two of the film's atoms count as bonded up to 0.33 Å over their covalent radii's sum, unless both are Si, Ge, B or P and they share two or more N, O or C neighbours. A bond is listed as broken or made only if their distance also changes by over 0.5 Å, and a metal's contacts with metals, Si or Ge aren't listed.", "this_charge's_mean_energy_over_the_stablest_at_mid-gap_eV": {"r²SCAN": 0.0, "HSE06": 0.0}, "mean_barrier_eV": {"r²SCAN+rVV10": 2.23, "PBEsol": 2.03, "HSE06": 2.2}, "methods_spread_percent_of_r²SCAN's": 9, "methods_agree_on_the_cells'_order": true, "rates": {"about": "log₁₀ of the rate a second of such a move, from each method's mean barrier, with an assumed prefactor of 10¹³ a second, no field, and the film and the charge unchanged. An error of 0.2 eV is 1.5 powers of ten at 400 °C.", "100 °C": {"r²SCAN": -17.0, "r²SCAN+rVV10": -17.1, "PBEsol": -14.4, "HSE06": -16.7, "DD-PBE0": -17.0, "r²SCAN's_slowest_and_fastest_cells": [-24.1, -9.8]}, "400 °C": {"r²SCAN": -3.6, "r²SCAN+rVV10": -3.7, "PBEsol": -2.2, "HSE06": -3.5, "DD-PBE0": -3.6, "r²SCAN's_slowest_and_fastest_cells": [-7.6, 0.4]}}, "by_cell": {"cell 1": {"search": "327 pulls and 16 bands met 77 sites and 24 converged saddles, in 10,792 force calls, of which the last 3,903 gained little or nothing.", "barrier_eV": {"r²SCAN": 1.69, "r²SCAN+rVV10": 1.69, "PBEsol": 1.51, "HSE06": 1.66, "DD-PBE0": 1.67, "RPA on r²SCAN's orbitals, at Γ only, with a screening cutoff of 400 eV": 1.72}, "r²SCAN": {"lowest_site": {"film's_bonds_changed": {"broken": {"Hf–O": 1, "La–O": 7}, "made": {"Hf–O": 1, "La–O": 6}}, "neighbours_Å": "O 2.30, O 2.35, O 2.39, O 2.40, O 2.57, O 2.76, La 3.06, La 3.39", "guest's_Bader_charge_e": 0.86, "cell's_moment_μB": 0, "film's_strain_energy_eV": 0.88, "atoms_within_3.6_Å_of_the_guest_xyz": "O 0.47 1.96 -1.10; O -1.73 -0.04 -1.59; O -1.78 1.31 0.93; O 1.09 0.49 2.07; O 2.54 -0.03 -0.42; O -1.85 -1.92 0.70; Hf -2.90 -0.29 -0.07; La 0.60 2.72 1.27; Hf 2.79 -0.41 1.59; Hf 2.40 1.74 -1.55; La 0.59 -3.14 -1.14; La -0.90 1.45 -3.07"}, "highest_top": {"distance_from_the_lowest_site_Å": 10.6, "film's_bonds_changed_since_then": "none", "guest's_Bader_charge_e": 0.85, "cell's_moment_μB": 0, "film's_strain_energy_eV": 1.33, "atoms_within_3.6_Å_of_the_guest_xyz": "O -1.02 1.81 0.18; O 0.90 -1.94 -0.04; O -1.73 -0.83 1.17; O -1.99 0.07 -1.75; La 2.11 -0.64 -1.60; O 0.69 1.38 -2.26; O 0.94 -0.49 2.54; Hf -0.01 -2.25 1.64; Hf -2.88 0.69 0.19; Hf -1.15 1.97 -1.92; La -0.17 2.16 2.32; O 3.19 0.13 0.39"}, "hops": [{"top_eV": 0.7, "top_is": "a site with next to no barrier beside it", "neighbours_at_the_top_Å": "O 2.24, O 2.31, O 2.43, O 2.69, O 2.88, La 3.01, La 3.49", "next_site_eV": -0.01, "neighbours_there_Å": "O 2.30, O 2.36, O 2.39, O 2.41, O 2.60, O 2.72, La 3.08, La 3.43", "guest_moves_Å": 0.0, "film's_largest_move_Å": 0.4, "lesser_sites_passed": 1}, {"top_eV": 1.09, "neighbours_at_the_top_Å": "O 2.20, O 2.27, O 2.34, O 2.44, La 2.98", "next_site_eV": 0.69, "neighbours_there_Å": "O 2.21, O 2.25, O 2.46, O 2.46, La 2.95", "guest_moves_Å": 3.4, "film's_largest_move_Å": 1.8, "lesser_sites_passed": 3}, {"top_eV": 1.15, "neighbours_at_the_top_Å": "O 2.04, O 2.13, O 2.17, O 2.68, La 2.87", "next_site_eV": 0.52, "neighbours_there_Å": "O 2.17, O 2.31, O 2.32, O 2.34, O 2.74, La 3.02", "guest_moves_Å": 3.1, "film's_largest_move_Å": 1.2}, {"top_eV": 1.52, "top_is": "the highest point of a pull or a band, as no saddle converged", "neighbours_at_the_top_Å": "O 2.18, O 2.31, O 2.35, La 2.63, O 2.76, O 2.85", "next_site_eV": 0.66, "guest_moves_Å": 2.7, "film's_largest_move_Å": 1.3, "lesser_sites_passed": 1}, {"top_eV": 1.35, "neighbours_at_the_top_Å": "O 2.04, O 2.08, O 2.19, O 2.76, La 2.81", "next_site_eV": 0.37, "neighbours_there_Å": "O 2.27, O 2.34, O 2.42, O 2.43, O 2.73", "guest_moves_Å": 6.2, "film's_largest_move_Å": 0.3, "lesser_sites_passed": 2}, {"top_eV": 1.69, "next_site_eV": 0.47, "neighbours_there_Å": "O 2.15, O 2.17, O 2.20, O 2.49, O 2.56, O 2.87", "guest_moves_Å": 4.6, "film's_largest_move_Å": 1.1, "lesser_sites_passed": 2}], "film's_bonds_changed_at_the_end": "none", "lasting_change_in_the_film_eV": 0.0}}, "cell 2": {"search": "142 pulls and 8 bands met 79 sites and 14 converged saddles, in 6,198 force calls, of which the last 3,844 gained little or nothing.", "barrier_eV": {"r²SCAN+rVV10": 2.77, "PBEsol": 2.56, "DD-PBE0": 2.77}, "r²SCAN": {"lowest_site": {"film's_bonds_changed": {"broken": {"Hf–O": 1, "La–O": 4}, "made": {"La–O": 7}}, "neighbours_Å": "O 2.24, O 2.27, O 2.30, O 2.40, O 2.66, La 2.95", "guest's_Bader_charge_e": 0.86, "cell's_moment_μB": 0, "film's_strain_energy_eV": 0.86, "atoms_within_3.6_Å_of_the_guest_xyz": "O -1.88 -0.65 -1.02; O 1.27 1.83 -0.48; O 1.17 -1.83 -0.78; O -0.42 -1.73 1.61; O -0.80 1.36 2.14; O -2.11 1.94 -0.67; La -2.73 0.18 1.10; La 2.34 -0.14 -1.93; Hf 0.47 -3.12 0.54; O 0.52 0.69 -3.19; La 0.54 -0.28 3.31; O 2.69 -0.67 2.26; La -0.02 2.76 -2.29; La 0.18 3.32 1.37"}, "highest_top": {"distance_from_the_lowest_site_Å": 9.2, "film's_bonds_changed_since_then": {"broken": {"La–O": 8}, "made": {"La–O": 4}}, "guest's_Bader_charge_e": 0.87, "cell's_moment_μB": 0, "film's_strain_energy_eV": 3.11, "atoms_within_3.6_Å_of_the_guest_xyz": "O -1.79 -0.61 0.80; O 0.30 0.88 1.97; O 0.80 -1.52 -1.49; La 2.17 0.87 -1.31; O 2.58 -0.83 0.38; O -2.04 -0.06 -1.84; Hf -1.64 0.66 2.40; O 1.50 2.59 -0.11; O 0.25 1.98 -2.36; La -1.50 -2.28 -1.64; O -1.45 3.06 -0.21; Hf 2.31 -2.65 -0.48; O -0.53 -1.99 2.92"}, "hops": [{"top_eV": 1.02, "neighbours_at_the_top_Å": "O 2.05, O 2.28, O 2.49, La 2.73, O 2.76, O 2.84, O 2.85", "next_site_eV": 0.83, "neighbours_there_Å": "O 2.17, O 2.17, O 2.18, O 2.51", "guest_moves_Å": 3.4, "film's_largest_move_Å": 0.5, "lesser_sites_passed": 2}, {"top_eV": 2.31, "neighbours_at_the_top_Å": "O 2.14, O 2.33, O 2.36, O 2.37, O 2.43, O 2.64, La 2.68, Hf 2.78", "next_site_eV": 1.27, "neighbours_there_Å": "O 2.14, O 2.19, O 2.32, O 2.37, O 2.50, O 2.64, La 2.68", "guest_moves_Å": 3.7, "film's_largest_move_Å": 0.5, "lesser_sites_passed": 2}, {"top_eV": 2.43, "neighbours_at_the_top_Å": "O 2.06, O 2.14, O 2.27, O 2.32, O 2.67, La 2.83, La 2.99", "next_site_eV": 2.17, "neighbours_there_Å": "O 2.21, O 2.21, O 2.24, O 2.36, O 2.48, O 2.78, La 2.84", "guest_moves_Å": 2.5, "film's_largest_move_Å": 1.7}, {"next_site_eV": 1.27, "neighbours_there_Å": "O 2.23, O 2.26, O 2.31, O 2.31, O 2.36, O 2.43, O 2.66", "guest_moves_Å": 3.1, "film's_largest_move_Å": 0.3}], "film's_bonds_changed_at_the_end": {"broken": {"La–O": 8}, "made": {"Hf–O": 1, "La–O": 4}}, "lasting_change_in_the_film_eV": 0.0}}}, "run_times": ["further relaxations at one charge, in r²SCAN at the searches' cutoff, in our DFT code, 2 runs (111 atoms): 90 to 96 s each on one H100.", "a stretch of the search for hops, in r²SCAN at the searches' cutoff, in our DFT code, 2 runs (111 atoms): 800 to 1,454 s each on one H100.", "bands that could complete a lower chain, in r²SCAN at the searches' cutoff, in our DFT code, 2 runs (111 atoms): 31 to 57 s each on one H100.", "single points in r²SCAN, with the search for lower states, in our DFT code, 8 runs (110 to 111 atoms): 287 to 950 s each on 8 vCPUs (AMD EPYC 9755).", "single points in r²SCAN, then r²SCAN+rVV10, then PBEsol, with the search for lower states, in our DFT code, 5 runs (111 atoms): 209 to 251 s each on 8 vCPUs (AMD EPYC 9755).", "single points in HSE06, then DD-PBE0, with the search for lower states, in our DFT code, 5 runs (111 atoms): 19 to 31 s each on one H100.", "relaxations of the film with the guest taken out, in r²SCAN at the searches' cutoff, in our DFT code, 2 runs (110 atoms): 343 to 575 s each on 4 vCPUs (AMD EPYC 9755).", "single point with r²SCAN, then the RPA, in our DFT code, 3 runs (111 atoms): 59 to 62 s each on one H100."]}